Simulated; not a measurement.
{"formula": "MnGe5Cl12", "space_group": "C2/m", "property": "magnetic ground state among collinear orders", "method": {"name": "r²SCAN+U+rVV10 (U = 1.7 eV on Mn)", "program": "dft", "known_error": "On oxides and halides with a U in our tests, it told rightly whether a magnet has a net moment or is an antiferromagnet in 158 of 184, missed measured ordered moments by 0.3 μB on average, and gave an order to 10 of 11 that really have none. Its competing phases and elements may have used any of our builds. Put on one zero, their energies agreed within 0.13 meV per atom in nine of ten, but about one magnetic run in fifty ended in another state."}, "notes": ["The moments are spins alone, and a site's is that within a sphere whose radius is about 0.4 of its atom's shortest bond.", "In our tests on five chlorides and bromides, the gap in r²SCAN with a U was up to 1.5 eV too narrow."], "caution": "Some of these results are doubtful; see the notes after them.", "structure": {"cell": {"a": 6.66, "b": 11.536, "c": 11.896, "beta": 100.75}, "sites": [["Mn", "2a", 0, 0, 0], ["Ge", "2d", 0, 0.5, 0.5], ["Ge", "4g", 0, 0.3333, 0], ["Ge", "4h", 0, 0.1668, 0.5], ["Cl", "4i", 0.124, 0, 0.3733], ["Cl", "4i", 0.2781, 0, 0.8785], ["Cl", "8j", 0.1998, 0.1595, 0.1215], ["Cl", "8j", 0.1243, 0.3336, 0.372]], "relaxed_in": "r²SCAN+U+rVV10 (U = 1.7 eV on Mn)", "starting_structure": "a calculated one from the Alexandria database"}, "values": {"magnetic_order": "ferromagnetic", "kind_of_order_is_decided_in_this_method": false, "net_moment_μB_per_formula_unit": 5.0, "magnetisation_T": 0.13, "site_moments_μB": {"Mn": 4.5}, "list_of_orders": [{"order": "spins opposed in 2/3 of the Mn–Mn pairs at 6.66 Å and none at 11.90 Å", "energy_meV_per_magnetic_atom": -0.1}, {"order": "spins opposed in 2/3 of the Mn–Mn pairs at 6.66 Å and all at 11.90 Å", "energy_meV_per_magnetic_atom": -0.1}, {"order": "spins opposed in none of the Mn–Mn pairs at 6.66 Å and all at 11.90 Å", "energy_meV_per_magnetic_atom": 0.0}, {"order": "parallel spins", "energy_meV_per_magnetic_atom": 0}]}, "ground_state": {"method": "r²SCAN+U+rVV10", "program": "dft", "energy_above_hull_meV_per_atom": 78}, "notes_on_the_results": {"notes": ["By their coarse meshes of k-points, the list's energies can be several meV off.", "The lowest orders that were compared lie within 1 meV per magnetic atom of each other, so in this method the crystal would order only below about 10 K, if at all, unless other pairs of spins couple more strongly.", "The magnetic order is undecided, since the lowest states are too close to rank with confidence. One of them has opposed spins and no net moment, and the values are for another.", "No state is clearly lower than this one, of those found from ten collinear starts. The list's distances and energies, per Mn, are from rougher runs with fewer k-points, on the structure relaxed from parallel spins. With the full k-points, and relaxed only where that promised a gain, the best other state lies 0.1 meV per Mn lower. That is so slight that parallel spins are shown by convention."]}}